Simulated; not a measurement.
{"series": "recombinative desorption, as the site changes (reaction: CH₃* + H* → CH₄(g); crystal: Ge; face: (110); cover of the other sites: H)", "what_changes": "the site", "about": "These values are gathered from the members' own records, and the series may have further members that aren't given here. A pair of members is compared in the methods that have both. The methods disagree on it if two put it in opposite orders, each by more than any stated margin, and it's otherwise too close to tell if one is within that margin. Signs are counted likewise. A percentage is null where the mean size is within the margin. Agreement between methods doesn't show that they're right.", "quantities": [{"quantity": "the barrier from the lowest earlier minimum on the surface to the saddle, in eV", "methods_and_checks": ["Plane-wave PAW DFT on slabs in the DFT code, with no zero-point terms. A learned potential proposed the structures, r²SCAN+rVV10 converged them, and any other method is a single point on those. This sort of step missed our check against measurements. Against 6 measured barriers to the desorption of H₂ from Si, Ge and diamond, and of HCl and HBr from Ge, with zero-point terms added and the lowest of our mechanisms for each, r²SCAN+rVV10 was off by 0.33 eV on average (15% of their mean size), and too high in 4. On the same structures the error was 0.34 eV (15%) in HSE06-D3(BJ), 0.43 eV (19%) in rev-vdW-DF2, 0.49 eV (21%) in RPBE. Of 8 differences over 0.3 eV between those cases, r²SCAN+rVV10 had the right sign in 8, and was off by 0.63 eV (39%) on average. Most of the references rest on desorption peaks with an assumed prefactor, and are uncertain by about 15%. The largest misses, on diamond, are each for one mechanism. RPBE has no dispersion term, so can put a state that dispersion binds, as it does a large adsorbed molecule, far too high. The methods' agreement is therefore also counted without it. A value “on a cluster” is a hybrid's on the slab, corrected to the named method on a cluster that is cut from it, and so isn't independent of that hybrid's."], "members": [{"member": "at two bonded surface atoms (Ge–CH₃ and Ge–H)", "note": "Its own record lists a doubt.", "r²SCAN+rVV10": 2.55, "CCSD(T) on a cluster": 2.81, "HSE06-D3(BJ)": 2.61, "rev-vdW-DF2": 2.27, "RPBE": 2.33, "ωB97M-V on a cluster": 2.84}, {"member": "at two top atoms that face each other across a trough (Ge–CH₃ and Ge–H)", "note": "Its own record lists a doubt.", "r²SCAN+rVV10": 2.13, "HSE06-D3(BJ)": 2.29, "rev-vdW-DF2": 1.88, "RPBE": 2.04, "ωB97M-V on a cluster": 2.81}], "agreement": {"margin": 0.03, "all methods but CCSD(T) on a cluster and RPBE and ωB97M-V on a cluster": {"on_each_member's_sign": {"agree": 2, "disagree": 0}, "on_each_pair's_order": {"agree": 1, "disagree": 0}}, "all methods": {"on_each_member's_sign": {"agree": 2, "disagree": 0}, "on_each_pair's_order": {"agree": 0, "disagree": 0, "too_close_to_tell": 1}}, "HSE06-D3(BJ) against r²SCAN+rVV10": {"on_each_member's_sign": {"agree": 2, "disagree": 0}, "on_each_pair's_order": {"agree": 1, "disagree": 0}, "mean_difference": 0.11, "mean_absolute_difference_as_percent_of_the_mean_size": 4.7, "mean_absolute_difference_in_changes_between_members_as_percent_of_their_mean_size": 23.8}, "rev-vdW-DF2 against r²SCAN+rVV10": {"on_each_member's_sign": {"agree": 2, "disagree": 0}, "on_each_pair's_order": {"agree": 1, "disagree": 0}, "mean_difference": -0.265, "mean_absolute_difference_as_percent_of_the_mean_size": 11.3, "mean_absolute_difference_in_changes_between_members_as_percent_of_their_mean_size": 7.1}, "RPBE against r²SCAN+rVV10": {"on_each_member's_sign": {"agree": 2, "disagree": 0}, "on_each_pair's_order": {"agree": 1, "disagree": 0}, "mean_difference": -0.155, "mean_absolute_difference_as_percent_of_the_mean_size": 6.6, "mean_absolute_difference_in_changes_between_members_as_percent_of_their_mean_size": 31.0}, "ωB97M-V on a cluster against r²SCAN+rVV10": {"on_each_member's_sign": {"agree": 2, "disagree": 0}, "on_each_pair's_order": {"agree": 0, "disagree": 0, "too_close_to_tell": 1}, "mean_difference": 0.485, "mean_absolute_difference_as_percent_of_the_mean_size": 20.7, "mean_absolute_difference_in_changes_between_members_as_percent_of_their_mean_size": 92.9}}}, {"quantity": "the largest rise on the whole way from the reactants to the products, any desorption included, in eV", "methods_and_checks": ["Plane-wave PAW DFT on slabs in the DFT code, with no zero-point terms. A learned potential proposed the structures, r²SCAN+rVV10 converged them, and any other method is a single point on those. This sort of step missed our check against measurements. Against 6 measured barriers to the desorption of H₂ from Si, Ge and diamond, and of HCl and HBr from Ge, with zero-point terms added and the lowest of our mechanisms for each, r²SCAN+rVV10 was off by 0.33 eV on average (15% of their mean size), and too high in 4. On the same structures the error was 0.34 eV (15%) in HSE06-D3(BJ), 0.43 eV (19%) in rev-vdW-DF2, 0.49 eV (21%) in RPBE. Of 8 differences over 0.3 eV between those cases, r²SCAN+rVV10 had the right sign in 8, and was off by 0.63 eV (39%) on average. Most of the references rest on desorption peaks with an assumed prefactor, and are uncertain by about 15%. The largest misses, on diamond, are each for one mechanism. RPBE has no dispersion term, so can put a state that dispersion binds, as it does a large adsorbed molecule, far too high. The methods' agreement is therefore also counted without it. A value “on a cluster” is a hybrid's on the slab, corrected to the named method on a cluster that is cut from it, and so isn't independent of that hybrid's."], "members": [{"member": "at two bonded surface atoms (Ge–CH₃ and Ge–H)", "note": "Its own record lists a doubt.", "r²SCAN+rVV10": 2.55, "CCSD(T) on a cluster": 2.81, "HSE06-D3(BJ)": 2.61, "rev-vdW-DF2": 2.27, "RPBE": 2.33, "ωB97M-V on a cluster": 2.84}, {"member": "at two top atoms that face each other across a trough (Ge–CH₃ and Ge–H)", "note": "Its own record lists a doubt.", "r²SCAN+rVV10": 2.13, "HSE06-D3(BJ)": 2.29, "rev-vdW-DF2": 1.88, "RPBE": 2.04, "ωB97M-V on a cluster": 2.81}], "agreement": {"margin": 0.03, "all methods but CCSD(T) on a cluster and RPBE and ωB97M-V on a cluster": {"on_each_member's_sign": {"agree": 2, "disagree": 0}, "on_each_pair's_order": {"agree": 1, "disagree": 0}}, "all methods": {"on_each_member's_sign": {"agree": 2, "disagree": 0}, "on_each_pair's_order": {"agree": 0, "disagree": 0, "too_close_to_tell": 1}}, "HSE06-D3(BJ) against r²SCAN+rVV10": {"on_each_member's_sign": {"agree": 2, "disagree": 0}, "on_each_pair's_order": {"agree": 1, "disagree": 0}, "mean_difference": 0.11, "mean_absolute_difference_as_percent_of_the_mean_size": 4.7, "mean_absolute_difference_in_changes_between_members_as_percent_of_their_mean_size": 23.8}, "rev-vdW-DF2 against r²SCAN+rVV10": {"on_each_member's_sign": {"agree": 2, "disagree": 0}, "on_each_pair's_order": {"agree": 1, "disagree": 0}, "mean_difference": -0.265, "mean_absolute_difference_as_percent_of_the_mean_size": 11.3, "mean_absolute_difference_in_changes_between_members_as_percent_of_their_mean_size": 7.1}, "RPBE against r²SCAN+rVV10": {"on_each_member's_sign": {"agree": 2, "disagree": 0}, "on_each_pair's_order": {"agree": 1, "disagree": 0}, "mean_difference": -0.155, "mean_absolute_difference_as_percent_of_the_mean_size": 6.6, "mean_absolute_difference_in_changes_between_members_as_percent_of_their_mean_size": 31.0}, "ωB97M-V on a cluster against r²SCAN+rVV10": {"on_each_member's_sign": {"agree": 2, "disagree": 0}, "on_each_pair's_order": {"agree": 0, "disagree": 0, "too_close_to_tell": 1}, "mean_difference": 0.485, "mean_absolute_difference_as_percent_of_the_mean_size": 20.7, "mean_absolute_difference_in_changes_between_members_as_percent_of_their_mean_size": 92.9}}}, {"quantity": "the reaction energy, in eV", "methods_and_checks": ["Plane-wave PAW DFT on slabs in the DFT code, with no zero-point terms. A learned potential proposed the structures, r²SCAN+rVV10 converged them, and any other method is a single point on those. This sort of step missed our check against measurements. Against 6 measured barriers to the desorption of H₂ from Si, Ge and diamond, and of HCl and HBr from Ge, with zero-point terms added and the lowest of our mechanisms for each, r²SCAN+rVV10 was off by 0.33 eV on average (15% of their mean size), and too high in 4. On the same structures the error was 0.34 eV (15%) in HSE06-D3(BJ), 0.43 eV (19%) in rev-vdW-DF2, 0.49 eV (21%) in RPBE. Of 8 differences over 0.3 eV between those cases, r²SCAN+rVV10 had the right sign in 8, and was off by 0.63 eV (39%) on average. Most of the references rest on desorption peaks with an assumed prefactor, and are uncertain by about 15%. The largest misses, on diamond, are each for one mechanism. RPBE has no dispersion term, so can put a state that dispersion binds, as it does a large adsorbed molecule, far too high. The methods' agreement is therefore also counted without it. A value “on a cluster” is a hybrid's on the slab, corrected to the named method on a cluster that is cut from it, and so isn't independent of that hybrid's."], "members": [{"member": "at two bonded surface atoms (Ge–CH₃ and Ge–H)", "note": "Its own record lists a doubt.", "r²SCAN+rVV10": 0.99, "CCSD(T) on a cluster": 1.07, "HSE06-D3(BJ)": 1.02, "rev-vdW-DF2": 0.59, "RPBE": 0.21, "ωB97M-V on a cluster": 1.09}, {"member": "at two top atoms that face each other across a trough (Ge–CH₃ and Ge–H)", "note": "Its own record lists a doubt.", "r²SCAN+rVV10": 1.25, "HSE06-D3(BJ)": 1.34, "rev-vdW-DF2": 1.04, "RPBE": 0.64}], "agreement": {"margin": 0.03, "all methods but CCSD(T) on a cluster and RPBE and ωB97M-V on a cluster": {"on_each_member's_sign": {"agree": 2, "disagree": 0}, "on_each_pair's_order": {"agree": 1, "disagree": 0}}, "all methods": {"on_each_member's_sign": {"agree": 2, "disagree": 0}, "on_each_pair's_order": {"agree": 1, "disagree": 0}}, "HSE06-D3(BJ) against r²SCAN+rVV10": {"on_each_member's_sign": {"agree": 2, "disagree": 0}, "on_each_pair's_order": {"agree": 1, "disagree": 0}, "mean_difference": 0.06, "mean_absolute_difference_as_percent_of_the_mean_size": 5.4, "mean_absolute_difference_in_changes_between_members_as_percent_of_their_mean_size": 23.1}, "rev-vdW-DF2 against r²SCAN+rVV10": {"on_each_member's_sign": {"agree": 2, "disagree": 0}, "on_each_pair's_order": {"agree": 1, "disagree": 0}, "mean_difference": -0.305, "mean_absolute_difference_as_percent_of_the_mean_size": 27.2, "mean_absolute_difference_in_changes_between_members_as_percent_of_their_mean_size": 73.1}, "RPBE against r²SCAN+rVV10": {"on_each_member's_sign": {"agree": 2, "disagree": 0}, "on_each_pair's_order": {"agree": 1, "disagree": 0}, "mean_difference": -0.695, "mean_absolute_difference_as_percent_of_the_mean_size": 62.1, "mean_absolute_difference_in_changes_between_members_as_percent_of_their_mean_size": 65.4}}}]}